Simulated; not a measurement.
{"material": "amorphous Ti₃₈Zr₂₈Y₂₁Lu₁₃ oxide", "family": "amorphous high-κ oxides", "design": {"base": "Ti", "second": "Zr", "second_percent": 28, "third": "Y", "third_percent": 21, "fourth": "Lu", "fourth_percent": 13, "nitrogen": 0}, "nominal_atomic_percent": {"Lu": 4.59, "O": 64.66, "Ti": 13.43, "Y": 7.42, "Zr": 9.89}, "method": "One cell of this glass, which learned potentials quenched from the melt and DFT then relaxed. One cell's values scatter about the glass's. Springs kept the hot anions from pairing. So fast a quench leaves more disorder than a real glass has, and the composition may really crystallise or unmix. VASP then calculated the cells in r²SCAN+rVV10 at one k-point, without spin. A cell counts as relaxed if no force is over 0.15 eV/Å. A learned potential proposes how the ions follow a strain or a field, and directions in which it slides are pinned. That can leave one cell's modulus a fifth too high. The moduli are Voigt's averages, an upper bound. Neighbours are counted within 1.32 times the cation's usual distance to its three nearest anions, and their means are over the cations. The mean bond length averages each kind of bond's median. The formation energy is from the elements' crystals and molecules, whose runs had their own cutoff and k-meshes, with no correction. The electrons' responses are plain r²SCAN's. The spectrum is of independent electrons on a finer mesh, with the empty bands raised by HSE06's shift. Tauc's line is fitted where α is 30,000 to 200,000 per cm, and no gap is given where it ends well below the cells' lowest transitions. The index is at 633 nm, from ε∞ in a finite field, with that spectrum's dispersion.", "check_against_measurements": {"summary": "Against measurements on dense films and bulk glasses of oxides and oxynitrides, this method's mean error, and its root-mean-square error in a change, were: density 1% low and 5% (45 cases); Young's modulus 18% low and 21% (29 cases); index 1% high and 3% (34 cases); dielectric constant κ 3% low and 37% (76 cases); Tauc gap 13% low and 23% (31 cases, and 1 with no value). Over amorphous materials of all sorts, they were 1% high and 2% for 50 bond lengths, and 1% high and 13% for 53 coordination numbers. No formation energy or thermal conductivity was compared.", "properties": {"density": {"bar": "met", "least_change_taken_as_resolved": "12%"}, "Young's modulus": {"bar": "missed, with an error in a change of 21% (23% among films), against a bar of 11% and 64% for predicting no change", "least_change_taken_as_resolved": "26%"}, "refractive index": {"bar": "missed, with an error in a change of 4.1% among films, against a bar of 3.5% and 19% for predicting no change", "least_change_taken_as_resolved": "7%"}, "dielectric constant κ": {"bar": "missed, with an error in a change of 37% (45% among films), against a bar of 15% and 90% for predicting no change", "least_change_taken_as_resolved": "57%"}, "Tauc gap": {"bar": "missed, with an error in a change of 23%, against a bar of 9% and 39% for predicting no change", "least_change_taken_as_resolved": "26%"}, "mean bond length": {"bar": "missed, with an error in a change of 2.7% among films, against a bar of 2% and 22% for predicting no change", "least_change_taken_as_resolved": "4%"}, "mean coordination number": {"bar": "missed, with an error in a change of 13% (15% among films), against a bar of 10% and 69% for predicting no change", "least_change_taken_as_resolved": "17%"}}}, "atoms_in_the_cell": {"Lu": 5, "O": 64, "Ti": 13, "Y": 7, "Zr": 10}, "density_g_per_cm3": 5.58, "youngs_modulus_gpa": 108.49, "mean_coordination": 6.229, "mean_bond_length_angstrom": 2.142, "formation_energy_ev_per_atom": -3.598, "static_dielectric_constant": 26.887, "refractive_index": 2.203, "tauc_gap_ev": 4.366, "bulk_modulus_gpa": 122.558, "shear_modulus_gpa": 40.108, "electronic_dielectric_constant": 4.652, "hse06_gap_between_levels_at_gamma_ev": 4.129, "failures": [], "structure_from_the_learned_potential": {"cubic_cell_side_angstrom": 10.678, "positions_angstrom": {"Lu": [[7.92, 1.574, 7.506], [9.204, 10.567, 10.147], [9.196, 6.478, 9.969], [9.465, 1.797, 2.599], [6.729, 3.315, 10.117]], "O": [[7.3, 6.192, 8.804], [0.366, 5.994, 4.257], [5.596, 8.612, 6.388], [5.089, 2.044, 0.513], [9.222, 6.406, 1.518], [9.092, 10.414, 8.008], [6.527, 10.505, 7.621], [8.366, 8.536, 9.998], [8.644, 4.441, 10.441], [6.443, 6.941, 0.519], [5.771, 1.94, 8.535], [2.589, 3.014, 10.136], [9.672, 3.463, 3.947], [4.923, 1.549, 3.214], [2.817, 1.968, 7.696], [3.091, 7.49, 9.192], [2.492, 9.146, 2.745], [8.832, 7.342, 3.901], [4.271, 9.472, 4.328], [8.102, 9.486, 5.57], [5.098, 4.313, 8.951], [0.308, 1.058, 10.461], [5.695, 8.636, 9.289], [1.263, 6.282, 1.795], [5.635, 7.53, 3.257], [5.32, 9.803, 1.435], [6.862, 1.693, 5.644], [1.272, 10.484, 8.039], [2.94, 8.852, 6.784], [2.694, 0.208, 0.573], [7.712, 8.61, 1.898], [6.739, 5.23, 3.732], [3.766, 7.554, 1.104], [9.578, 10.558, 1.632], [3.096, 3.551, 2.335], [3.141, 6.696, 4.972], [0.451, 8.473, 5.802], [1.178, 1.388, 2.769], [4.382, 0.884, 6.029], [3.074, 4.596, 7.274], [7.784, 3.572, 8.113], [1.08, 6.036, 6.912], [6.912, 0.032, 10.513], [6.072, 4.529, 6.297], [6.894, 10.545, 3.438], [4.891, 6.622, 7.688], [7.655, 6.785, 6.202], [9.681, 0.431, 4.212], [3.859, 10.422, 8.669], [1.016, 8.663, 0.071], [4.169, 3.414, 5.149], [9.681, 7.478, 7.832], [10.458, 3.275, 1.274], [0.279, 3.581, 8.856], [8.511, 1.893, 9.867], [3.139, 5.34, 10.561], [7.318, 2.215, 2.175], [9.3, 4.882, 6.398], [1.454, 3.68, 5.024], [1.888, 0.12, 5.336], [9.848, 2.067, 6.494], [5.478, 4.645, 0.765], [0.106, 8.773, 2.998], [0.759, 6.254, 9.694]], "Ti": [[3.924, 3.597, 0.734], [4.411, 8.317, 7.887], [4.38, 8.698, 2.486], [5.616, 0.198, 9.118], [2.121, 7.214, 0.343], [7.508, 5.133, 7.316], [10.469, 7.028, 2.751], [9.856, 3.105, 10.237], [5.979, 0.979, 1.892], [2.226, 5.304, 5.771], [6.808, 8.792, 0.341], [10.269, 3.529, 5.598], [2.916, 0.246, 6.969]], "Y": [[10.35, 10.588, 6.219], [7.642, 8.523, 7.713], [1.027, 4.208, 2.714], [2.965, 1.829, 4.118], [6.235, 3.179, 4.195], [1.14, 8.138, 8.192], [5.541, 6.585, 5.314]], "Zr": [[1.893, 4.699, 8.988], [2.294, 8.758, 4.757], [4.594, 3.139, 7.161], [9.733, 6.84, 5.827], [4.995, 6.15, 9.855], [7.279, 6.555, 2.397], [1.087, 10.373, 1.666], [8.684, 9.517, 3.539], [6.042, 10.415, 5.308], [2.098, 1.072, 9.633]]}}, "structure_relaxed_by_dft": {"cubic_cell_side_angstrom": 10.647, "positions_angstrom": {"Lu": [[7.884, 1.573, 7.487], [9.192, 10.523, 10.124], [9.178, 6.494, 9.936], [9.442, 1.805, 2.565], [6.679, 3.311, 10.126]], "O": [[7.255, 6.188, 8.773], [0.38, 5.994, 4.24], [5.56, 8.577, 6.32], [5.039, 2.043, 0.528], [9.272, 6.433, 1.521], [9.053, 10.387, 7.983], [6.474, 10.455, 7.584], [8.337, 8.517, 9.971], [8.559, 4.481, 10.493], [6.511, 6.886, 0.516], [5.771, 1.929, 8.527], [2.554, 3.014, 10.123], [9.643, 3.478, 3.918], [4.894, 1.553, 3.209], [2.811, 1.962, 7.686], [3.07, 7.456, 9.118], [2.501, 8.943, 2.629], [8.83, 7.33, 3.882], [4.207, 9.488, 4.249], [8.106, 9.437, 5.566], [5.059, 4.296, 8.929], [0.388, 0.921, 10.485], [5.657, 8.562, 9.272], [1.316, 6.291, 1.818], [5.624, 7.485, 3.255], [5.314, 9.767, 1.421], [6.808, 1.694, 5.639], [1.263, 10.465, 8.015], [2.92, 8.845, 6.733], [2.774, 0.202, 0.619], [7.678, 8.582, 1.906], [6.744, 5.208, 3.731], [3.892, 7.498, 0.959], [9.539, 10.488, 1.658], [3.07, 3.56, 2.344], [3.119, 6.694, 4.956], [0.451, 8.434, 5.838], [1.165, 1.369, 2.768], [4.329, 0.907, 5.989], [3.064, 4.569, 7.247], [7.828, 3.579, 8.151], [1.076, 5.985, 6.892], [6.891, 0.023, 10.458], [6.091, 4.466, 6.291], [6.847, 10.507, 3.437], [4.879, 6.586, 7.632], [7.626, 6.749, 6.177], [9.582, 0.497, 4.222], [3.836, 10.382, 8.643], [1.019, 8.638, 0.067], [4.15, 3.465, 5.121], [9.64, 7.428, 7.829], [10.464, 3.262, 1.229], [0.247, 3.609, 8.826], [8.501, 1.893, 9.911], [3.114, 5.336, 10.529], [7.28, 2.207, 2.144], [9.269, 4.861, 6.366], [1.446, 3.657, 4.992], [1.85, 0.111, 5.296], [9.818, 2.069, 6.489], [5.438, 4.654, 0.777], [0.182, 8.807, 3.134], [0.773, 6.259, 9.695]], "Ti": [[3.879, 3.619, 0.738], [4.38, 8.275, 7.828], [4.383, 8.62, 2.453], [5.588, 0.186, 9.09], [2.146, 7.196, 0.353], [7.493, 5.11, 7.308], [10.491, 7.061, 2.764], [9.769, 3.179, 10.199], [5.928, 0.975, 1.874], [2.24, 5.277, 5.745], [6.771, 8.75, 0.348], [10.248, 3.518, 5.582], [2.856, 0.239, 6.932]], "Y": [[10.294, 10.551, 6.183], [7.601, 8.486, 7.681], [1.007, 4.224, 2.703], [2.938, 1.848, 4.113], [6.219, 3.173, 4.166], [1.127, 8.13, 8.162], [5.515, 6.514, 5.299]], "Zr": [[1.882, 4.7, 8.949], [2.24, 8.727, 4.683], [4.581, 3.125, 7.141], [9.702, 6.819, 5.817], [4.996, 6.186, 9.841], [7.318, 6.529, 2.4], [1.106, 10.335, 1.638], [8.642, 9.509, 3.535], [5.966, 10.394, 5.28], [2.161, 1.05, 9.633]]}}, "run_times": ["melt and quench on the learned potential PET-MAD-S 1.6 (with VASP's single points, to correct its pressure), 6 runs (99 to 102 atoms): 4,971 to 5,549 s each on 4 vCPUs (Intel Xeon).", "r²SCAN+rVV10 relaxation in VASP, 6 runs (99 to 102 atoms): 1,238 to 4,614 s each on 16 vCPUs (AMD EPYC).", "r²SCAN response to a field in VASP, 4 runs (99 to 102 atoms): 2,371 to 2,706 s each on 16 vCPUs (AMD EPYC, Intel Xeon).", "r²SCAN+rVV10 force constants in VASP, 4 runs (99 to 102 atoms): 771 to 901 s each on 16 vCPUs (AMD EPYC, Intel Xeon).", "r²SCAN+rVV10 elastic constants in VASP, 6 runs (99 to 102 atoms): 1,578 to 2,786 s each on 16 vCPUs (AMD EPYC).", "HSE06 levels in VASP, 4 runs (99 to 102 atoms): 352 to 600 s each on 16 vCPUs (AMD EPYC).", "r²SCAN optical spectrum in VASP, 4 runs (99 to 102 atoms): 829 to 1,504 s each on 16 vCPUs (AMD EPYC)."]}